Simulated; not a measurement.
{"formula": "Sr5CaZn6", "space_group": "Cmmm", "property": "relaxed structure and formation energy", "method": {"name": "r²SCAN", "program": "our DFT code", "known_error": "On alloys and other crystals with few anions or none in our tests, it missed measured formation enthalpies by 0.05 eV per atom and volumes by 1.5% on average. Its competing phases and elements may have used any of our builds. Put on one zero, their energies agreed within 0.13 meV per atom in nine of ten, but about one magnetic run in fifty ended in another state."}, "notes": ["A learned potential took the relaxation's first steps, and DFT finished it. No distortion of lower symmetry was looked for, except any that an order of spins or orbitals brings, so the crystal may be unstable against one.", "The hull is built from a list of measured and predicted phases of these elements, in the same method. Most of those were relaxed by a learned potential and then loosely by DFT, which in a few left the potential's cell as it was.", "The states at the Fermi level are averaged over about 0.1 eV.", "A label such as Sr1 counts that element's sites, in the structure's order.", "The formation energy is relative to fcc Sr (ferromagnetic in r²SCAN, unlike the real metal; the moments lower that metal by about 8 meV per Sr atom), fcc Ca and hcp Zn.", "Our list of phases has no other structure of this formula, so none was compared."], "values": {"formation_energy_eV_per_atom": -0.167, "energy_above_hull_meV_per_atom": 47, "cohesive_energy_eV_per_atom": 1.82, "band_gap_eV": 0.0, "states_at_fermi_level_per_eV_per_atom": 0.68, "unenhanced_sommerfeld_coefficient_mJ_per_K2_per_mol_of_atoms": 1.59, "density_g_per_cm3": 4.24, "volume_Å3_per_atom": 28.41, "magnetic_order": "none", "dimensions_of_bonding": 3, "is_polar": false, "nearest_neighbours_Å": {"Ca–Zn": 3.24, "Sr–Zn": 3.27}, "neighbours": {"Sr1": "8 Zn (4 at 3.31 and 4 at 3.38 Å), 2 Ca at 3.84 Å and 4 Sr at 3.86 Å", "Sr2": "8 Zn (4 at 3.36 and 4 at 3.40 Å) and 6 Sr (2 at 3.82, 2 at 3.84 and 2 at 3.86 Å)", "Sr3": "8 Zn (2 at 3.27, 4 at 3.30 and 2 at 3.36 Å), 4 Sr (2 at 3.84 and 2 at 3.86 Å) and 2 Ca at 3.84 Å", "Ca": "8 Zn (4 at 3.24 and 4 at 3.27 Å) and 6 Sr at 3.84 Å", "Zn1": "6 Sr (2 at 3.27, 2 at 3.38 and 2 at 3.40 Å) and 2 Ca at 3.27 Å", "Zn2": "1 Ca at 3.24 Å and 7 Sr at 3.30 to 3.40 Å"}, "shortest_distances_of_other_pairs_Å": {"Zn–Zn": 3.65}, "lowest_mixture_of_other_formulas": [{"formula": "SrZn", "space_group": "Pnma", "share_of_atoms": 0.667, "formation_energy_eV_per_atom": -0.201, "structure_is_from": "the Materials Project"}, {"formula": "CaZn2", "space_group": "Imma", "share_of_atoms": 0.25, "formation_energy_eV_per_atom": -0.318, "structure_is_from": "the Materials Project"}, {"formula": "Sr", "share_of_atoms": 0.083}], "energy_above_that_mixture_meV_per_atom": 47}, "structure": {"cell": {"a": 5.439, "b": 16.335, "c": 7.675}, "sites": [["Sr", "2a", 0, 0, 0], ["Sr", "4i", 0, 0.3321, 0], ["Sr", "4j", 0, 0.3336, 0.5], ["Ca", "2d", 0, 0, 0.5], ["Zn", "4l", 0, 0.5, 0.2623], ["Zn", "8n", 0, 0.1624, 0.2574]], "relaxed_in": "r²SCAN", "before_relaxation": {"source": "a calculated one from the Alexandria database", "space_group": "Cmmm", "cell": {"a": 5.494, "b": 16.447, "c": 7.696}, "sites": [["Sr", "2a", 0, 0, 0], ["Sr", "4i", 0, 0.3323, 0], ["Sr", "4j", 0, 0.3341, 0.5], ["Ca", "2d", 0, 0, 0.5], ["Zn", "4l", 0, 0.5, 0.2595], ["Zn", "8n", 0, 0.1632, 0.2562]]}}, "repeats": [{"of": "relaxation and ground state", "report": ["VASP relaxed Sr₅CaZn₆ again in r²SCAN, from our DFT code's structure but with its own starting spins, with VASP's own PAW files and energies of the elements. Our DFT code's values are in brackets.", "It has space group Cmmm, with a = 5.443 Å (5.439 Å), b = 16.324 Å (16.335 Å), c = 7.666 Å (7.675 Å), and no atom shifted by more than 0.013 Å within the cell.", "Formation energy: −0.170 eV per atom (−0.167).", "Volume: 28.38 Å³ per atom (28.41).", "Gap: 0.00 eV (0.00)."], "run_times": {"this_calculation": ["The learned potential PET-OMat, finite-difference Hessian to precondition DFT's relaxation (12 atoms): 12 s on 4 vCPUs (AMD EPYC)."]}}], "notes_on_the_results": {"notes": ["The relaxed crystal is itself among the listed phases, one from Alexandria.", "No lower state came from starting with parallel or opposed spins."]}, "run_times": {"relaxation_and_ground_state": ["The learned potential PET-MAD, first guess at the structure, which DFT may not use (12 atoms): 11 s on 4 vCPUs (AMD EPYC).", "Our DFT code, r²SCAN single point, 2 runs (12 atoms): 12 s (120 k-points, light settings) and 26 s (24 k-points, spin-polarised) on 4 vCPUs (AMD EPYC).", "Our DFT code, r²SCAN single point, 10 runs: from 9 s to 17 s (both of those: 12 atoms, 120 k-points, spin-polarised, light settings) on 16 vCPUs (AMD EPYC), summing to 2.0 min.", "Our DFT code, r²SCAN relaxation (12 atoms, 144 k-points, 4 steps): 15 s on 16 vCPUs (AMD EPYC).", "Our DFT code, r²SCAN single point with band energies (12 atoms, 144 k-points, bands at 116 k-points): 18 s on 16 vCPUs (AMD EPYC).", "Together these used 44 vCPU-minutes."]}}